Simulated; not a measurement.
{"formula": "Cs2Te3", "space_group": "Cmc2_1", "property": "point defect", "of": {"defect": "F on Te's site", "site": ["Te", "8b", 0.2495, 0.3326, 0.8516]}, "method": {"name": "DD-RSH-CAM supercell at one k-point, with the atoms held where r²SCAN+rVV10 left them after a search in PBEsol, and corrected for its size", "program": "VASP 6.6.1, with our DFT code for the band gap and the permittivities, and pydefect 0.10.1 for the correction", "known_error": "Seventeen donors' levels were 0.19 eV from measured ones on average, but the six deeper than 0.1 eV were 0.4 off and the worst 1.7."}, "notes": ["Charges from +1 to −1 were calculated, in a supercell of 50 atoms whose images lie 12.1 Å apart. There, at one mean-value k-point, away from Γ, VASP relaxed twelve defect structures with PBEsol, and then, with r²SCAN+rVV10, the best at each charge that the defect held. A relaxation stops, often at its first step in the second functional, once it is predicted to gain under 4 meV more in the first or 8 meV in the second, and that gain is counted. One that runs out of steps may have up to 50 meV left. The size correction (after Kumagai and Oba) uses a static permittivity of 6.0 to 14.5 by axis. Of two sites it is on the one that is lowest at a charge of +1, by 1.39 eV in PBEsol. Its other charges were started only there, and on another site its levels may differ.", "Only the nearest neighbours are listed, so longer bonds may be left out.", "The remaining notes are on the crystal's structure and ground state.", "Without spin–orbit coupling, a narrow gap in r²SCAN+rVV10 of a compound of Sb, Te, Hg or Tl can be too wide as well as too narrow."], "structure": {"cell": {"a": 8.581, "b": 12.132, "c": 8.567}, "sites": [["Cs", "4a", 0, 0.0802, 0], ["Cs", "4a", 0, 0.4095, 0.2168], ["Te", "4a", 0, 0.2808, 0.6539], ["Te", "8b", 0.2495, 0.3326, 0.8516]], "relaxed_in": "r²SCAN+rVV10", "starting_structure": "a calculated one from the Materials Project"}, "values": {"host_band_gap_eV": 1.41, "stable_charges": [1, 0, -1], "transition_levels": [{"charges": "+1/0", "above_valence_band_eV": 0.59, "below_conduction_band_eV": 0.82}, {"charges": "0/-1", "above_valence_band_eV": 0.94, "below_conduction_band_eV": 0.47}]}, "ground_state": {"method": "r²SCAN+rVV10", "program": "our DFT code", "energy_above_hull_meV_per_atom": 0, "magnetic_order": "none"}, "notes_on_the_results": {"notes": ["VASP then ran DD-RSH-CAM on three of the defect's structures and on the perfect cell, with the atoms held. Those are the states that were stable in r²SCAN or might become so, and the hybrid hasn't tested any other charge. The valence-band top is the perfect cell's highest level, moved by r²SCAN's step from its k-point to the true top, and the gap of 1.4 eV is DD-RSH-CAM's by our DFT code. These values leave out spin–orbit coupling, which narrows the ground state's gap by 0.05 eV. DD-RSH-CAM's share of exact exchange falls from 100% at short range to 13% at long range, which is the inverse of the crystal's electronic permittivity, and is half way between at 0.4 Å.", "As the Fermi level rises through the gap, the defect's charge goes from +1 to 0, then −1. (+1/0) lies 0.59 eV above the valence-band top and 0.82 eV below the conduction-band bottom. (0/−1) lies 0.94 eV above the valence-band top and 0.47 eV below the conduction-band bottom.", "Counting from the valence-band top, the study from r²SCAN+rVV10's energies, in HSE06's gap of 1.2 eV, has (+1/0) at 0.55 eV; (0/−1) at 0.82 eV. That puts (+1/0) 0.62 eV and (0/−1) 0.35 eV below HSE06's conduction-band bottom.", "At a charge of +1, it has 3 Cs at 2.72 to 2.93 Å, where Te had 1 Te at 2.80 Å (of which 1 Te is now 4.33 Å away), and lies 1.5 Å off the site, and one Te atom has moved 0.9 Å away from the defect's site. At a charge of 0, with one unpaired electron and 75% of the atoms' spin on three Te, it has 3 Cs at 2.69 to 2.73 Å, where Te had 1 Te at 2.80 Å (of which 1 Te is now 4.13 Å away), and lies 1.8 Å off the site. At a charge of −1, it has 3 Cs at 2.67 to 2.72 Å, where Te had 1 Te at 2.80 Å (of which 1 Te is now 4.04 Å away), and lies 1.9 Å off the site."]}, "run_times": {"this_property": ["Our DFT code, r²SCAN DFPT permittivity and Born charges with their ground state (10 atoms, 60 k-points, 84-point k-mesh for the density and further k-points of its own for the field's response): 3.6 min on 4 vCPUs (AMD EPYC 9R45).", "Our DFT code, RPA@r²SCAN dielectric matrix at one q-point with its ground state (10 atoms, 2 k-points, 1,860 empty bands, 150 eV screening cutoff): 96 s on 16 vCPUs (AMD EPYC).", "Our DFT code, DD-RSH-CAM single point (10 atoms, 48 k-points): 59 s on 32 vCPUs (AMD EPYC).", "Our DFT code, DD-RSH-CAM's screened stand-in single point with band energies (10 atoms, 48 k-points, bands at 3 k-points): 3.0 min on 32 vCPUs (Intel Xeon).", "Our DFT code, r²SCAN single point, 2 runs (10 atoms): 14 s (3×3×3 k-mesh) and 29 s (90 k-points) on 4 vCPUs (AMD EPYC).", "Our DFT code, r²SCAN single point with band energies (10 atoms, 60 k-points, bands at 78 k-points): 23 s on 16 vCPUs (AMD EPYC).", "Our DFT code, r²SCAN single point with band energies (10 atoms, 60 k-points, bands at 17 k-points): 37 s on 4 vCPUs (AMD EPYC).", "Our DFT code, HSE06 single point with band energies (10 atoms, 48 k-points, bands at 3 k-points): 2.4 min on 32 vCPUs (Intel Xeon).", "Our DFT code, r²SCAN single point with band energies (10 atoms, 48 k-points, bands at 4 k-points): 20 s on 4 vCPUs (AMD EPYC).", "Our DFT code, r²SCAN DFPT Γ-point phonons, permittivity and Born charges with their ground state (10 atoms, 60 k-points, 240-point k-mesh for the density and further k-points of its own for the field's response): 5.3 min on 16 vCPUs (Intel Xeon).", "pydefect, finite-size charge corrections, 12 runs: 2 to 3 s each on 4 vCPUs, summing to 27 s.", "Its runs, timed or not, include those on the perfect crystal, and the semilocal search for the defect's structures."]}}